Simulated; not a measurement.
{"formula": "SrNbVO6", "space_group": "P3", "property": "refractive index and optical absorption", "method": {"name": "r²SCAN by independent particles, moved to HSE06's gap, without excitons, local fields, phonons or spin–orbit coupling", "program": "dft", "known_error": "In our tests on 54 crystals with direct gaps over 1.2 eV, it missed the refractive index measured below the gap by 3% on average, while Abbe numbers were about a quarter too high, and absorption near the edge was often only half the measured."}, "notes": ["The onsets share the error of HSE06's gap. In our tests on 35 oxides of early transition metals to which it gave over 4 eV, HSE06's gap was always wider than the measured one, mostly an edge of absorption, by 1.0 eV on average.", "The remaining notes are on the crystal's structure and ground state.", "In our tests on thirteen oxides of pentavalent V, the gap in r²SCAN was from 13% narrower than the measured one to 30% wider, and more often wider."], "structure": {"cell": {"a": 5.161, "c": 5.337}, "sites": [["Sr", "1a", 0, 0, 0], ["Nb", "1b", "1/3", "2/3", 0.4476], ["V", "1c", "2/3", "1/3", 0.5534], ["O", "3d", 0.3841, 0.0158, 0.2974], ["O", "3d", 0.3946, 0.3824, 0.704]], "relaxed_in": "r²SCAN", "starting_structure": "a calculated one from the Alexandria database"}, "values": {"refractive_index_at_long_wavelengths": 2.1, "electronic_permittivity": 4.4, "refractive_index_at_589_nm": 2.17, "refractive_index_at_589_nm_by_polarisation": {"across c": 2.27, "along c": 1.96}, "birefringence_at_long_wavelengths": 0.271, "birefringence_at_589_nm": 0.312, "abbe_number": 21, "onset_of_direct_absorption_at_1_per_μm_eV": 4.41, "onset_above_band_gap_eV": 0.02, "onset_of_direct_absorption_at_10_per_μm_eV": 4.5, "direct_absorption_at_589_nm_per_μm": 0, "efficiency_of_an_ideal_solar_cell_0.5_μm_thick_by_direct_absorption_percent": 0.0}, "ground_state": {"method": "r²SCAN", "program": "dft", "energy_above_hull_meV_per_atom": 47, "magnetic_order": "none"}, "notes_on_the_results": {"notes": ["Every transition is moved up by 1.17 eV, which makes the least direct gap 4.41 eV, as in HSE06. That is also its band gap, to within 0.02 eV.", "The transition across r²SCAN's least direct gap, at L, is weak: its Kane energy 2|p|²/m is 0.01 eV, as a mean over polarisations (0.00 across c and 0.04 along c). The first transition at that point whose mean Kane energy is 1 eV or more lies 2.36 eV higher. But absorption is strong just above that gap, so the transition across the least direct gap doesn't describe the edge.", "The polarisations' onsets lie close together: their spread, from where one reaches 1 per μm to where all do, is 0.03 eV.", "Up to 11 eV, the mean ε₂, smoothed, has peaks of 7.1 at 4.8 eV, 6.9 at 6.9 eV, 6.1 at 7.8 eV and 5.7 at 9.9 eV."]}, "run_times": {"this_property": ["HSE06 single point with band energies (9 atoms, 4×4×4 k-mesh, bands at 3 k-points): 17 s on 16 vCPUs (AMD EPYC).", "r²SCAN single point with independent-particle optics, 2 runs (9 atoms, 150 k-points): 16 s (1 k-point for the optics, 30 empty bands) and 8.0 min (43 empty bands) on 4 vCPUs (AMD EPYC).", "Together these used 38 vCPU-minutes."]}}